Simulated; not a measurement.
{"formula": "Ba2Sn2Sb3", "space_group": "C2/m", "property": "electric field gradients and quadrupole couplings", "method": {"name": "r²SCAN+rVV10", "program": "dft", "known_error": "In our tests on 74 crystals, 83 quadrupole couplings of various elements lay typically 10% from the measured ones, and within 25% four times in five, though small ones can be far off."}, "notes": ["The gradients are for atoms at rest. Vzz is the tensor's principal value of largest size. A coupling is the size of eQVzz/h, for the isotope's tabulated quadrupole moment Q (Stone, IAEA, INDC(NDS)-0833, 2021). A site's number counts its element's sites in the structure's order.", "Spin–orbit coupling is left out, which can move the gradients at and beside Sn and Sb. In our tests it moved some heavy elements' by next to nothing, and Bi's in Bi₂Se₃ by over half.", "At Ba1, Ba2, Sn1 and Sn2, a coarser mesh of k-points may change the gradient by up to a quarter, or by 0.04 × 10²¹ V/m² where it is small."], "caution": "Some of these results are doubtful; see the notes after them.", "values": {"sites": {"Ba1": {"Vzz_1e21_V_per_m2": 3.27, "asymmetry": 0.46, "isotope": "137Ba", "quadrupole_coupling_size_MHz": 18.6, "highest_NQR_line_MHz": 9.64}, "Ba2": {"Vzz_1e21_V_per_m2": 2.18, "asymmetry": 0.51, "isotope": "137Ba", "quadrupole_coupling_size_MHz": 12.5, "highest_NQR_line_MHz": 6.49}, "Sn1": {"Vzz_1e21_V_per_m2": -3.08, "asymmetry": 0.81}, "Sn2": {"Vzz_1e21_V_per_m2": -14.5, "asymmetry": 0.1}, "Sb1": {"Vzz_1e21_V_per_m2": -16.7, "asymmetry": 0.7, "Vzz_axis": "at 83° to its shortest bond (to Sn)", "isotope": "121Sb", "quadrupole_coupling_size_MHz": 219, "highest_NQR_line_MHz": 61.0}, "Sb2": {"Vzz_1e21_V_per_m2": 16.8, "asymmetry": 0.51, "Vzz_axis": "along b", "isotope": "121Sb", "quadrupole_coupling_size_MHz": 220, "highest_NQR_line_MHz": 63.2}, "Sb3": {"Vzz_1e21_V_per_m2": 34.5, "asymmetry": 0.68, "Vzz_axis": "at 33° to its shortest bond (to Sn)", "isotope": "121Sb", "quadrupole_coupling_size_MHz": 454, "highest_NQR_line_MHz": 127}}}, "structure": {"cell": {"a": 16.703, "b": 5.176, "c": 13.815, "beta": 123.52}, "sites": [["Ba", "4i", 0.0893, 0, 0.3516], ["Ba", "4i", 0.1461, 0, 0.0562], ["Sn", "4i", 0.259, 0, 0.6879], ["Sn", "4i", 0.4168, 0, 0.2953], ["Sb", "4i", 0.1744, 0, 0.8254], ["Sb", "4i", 0.3292, 0, 0.4279], ["Sb", "4i", 0.4672, 0, 0.8708]], "relaxed_in": "r²SCAN+rVV10", "starting_structure": "a calculated one from the Alexandria database"}, "ground_state": {"method": "r²SCAN+rVV10", "program": "dft", "energy_above_hull_meV_per_atom": 55, "magnetic_order": "none"}, "notes_on_the_results": {"notes": ["By Löwdin's projections, Sb1's p orbital along the axis of Vzz holds 1.33 electrons, and the two across it 1.12 each on average; Sb2's p orbital along the axis of Vzz holds 1.05 electrons, and the two across it 1.24 each on average; Sb3's p orbital along the axis of Vzz holds 0.95 electrons, and the two across it 1.32 each on average. These counts move charge from anions to cations, so they compare only between sites with like neighbours, and to about 0.03 electron. In our tests such counts followed large changes of a gradient, but not always those of about 10%.", "Where the asymmetry is near 1, Vzz's sign and axis say little.", "The remaining notes are on the crystal's structure and ground state.", "Started from a learned potential's guess instead, DFT relaxes the crystal into another form, with space group C2/m and 35.78 Å³ per atom, which is 6 meV per atom lower.", "Another structure of this formula, one from Alexandria in space group C2/m too, with much the same sites, lies 5 meV per atom below the crystal."]}, "run_times": {"this_property": ["r²SCAN+rVV10 single point with electric field gradients, 2 runs (14 atoms): 22 s (180 k-points) and 28 s (384 k-points) on 16 vCPUs (AMD EPYC).", "r²SCAN+rVV10 single point (14 atoms, 180 k-points): 42 s on 16 vCPUs (AMD EPYC).", "Together these used 25 vCPU-minutes."]}}